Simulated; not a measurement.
{"formula": "Hg4Se3S", "space_group": "Pmn2_1", "property": "lattice thermal conductivity", "of": {"temperature_K": 300}, "method": {"name": "the phonons' Boltzmann equation with three-phonon, four-phonon and isotope scattering but none by electrons, and wave-like tunnelling between branches, on forces from r²SCAN+rVV10", "program": "The DFT code, phono3py 4.13 and FourPhonon 1.3, with our own scripts for the force constants", "known_error": "In our tests near 300 K, some in PBEsol, crystals that were too anharmonic for this method or had imaginary modes came out at 0.3 to 4 times the measured value."}, "notes": ["Se and S are ordered here on sites with like surroundings, over which a real sample may mix them at random. The conductivity is the ordered model's. Scattering by disorder is left out, so the disordered alloy's may be several times lower, above all where it mixes unlike masses.", "An element's sites are numbered in the order in which the structure lists them.", "The supercells' electrons are smeared by 0.2 eV, which weakens any anomaly that comes from the Fermi surface.", "Wavevectors q are in the reciprocal axes of the conventional cell.", "The values leave out spin–orbit coupling."], "caution": "Some of these results are doubtful; see the notes after them.", "structure": {"cell": {"a": 8.591, "b": 7.447, "c": 7.035}, "sites": [["Hg", "2a", 0, 0.1547, 0], ["Hg", "2a", 0, 0.8276, 0.4856], ["Hg", "4b", 0.244, 0.671, 0.0025], ["Se", "2a", 0, 0.1619, 0.6215], ["Se", "4b", 0.2486, 0.333, 0.1232], ["S", "2a", 0, 0.8319, 0.1219]], "relaxed_in": "r²SCAN+rVV10", "starting_structure": "a calculated one from the Alexandria database"}, "values": {"conductivity_W_per_m_K": null}, "ground_state": {"method": "r²SCAN+rVV10", "program": "dft", "energy_above_hull_meV_per_atom": 34, "magnetic_order": "none"}, "notes_on_the_results": {"notes": ["The conductivity isn't settled, since at 300 K the calculated widths of its phonons are on average 25.5% of their frequencies, counting none as over 100%, and we trust this perturbation theory only up to 8%. Without four-phonon scattering, whose calculated rates are unsure once they are so high, the mean width would be 6.3%. The fitted force constants give no imaginary phonon.", "The solution itself came to 0.31 W/(m K), as a mean over directions. That and the figures below may be far off, and count as no values. In our tests, crystals that were too anharmonic mostly came out at 0.4 to 0.9 times their measured conductivities, but CuI at 4 times. The force constants were fitted to the forces in 86 randomly displaced supercells, without the long-range forces of Born charges, which need a gap.", "By direction, the solution came to 0.31 W/(m K) along a, 0.30 along b and 0.32 along c.", "In r²SCAN+rVV10 the crystal has no gap, or one of under 0.1 eV. Heat that electrons carry, which is most of a good metal's, is left out, and so is their scattering of phonons. In our test, InAs, InSb and black phosphorus, whose calculated gaps are under 0.1 eV, came within 13% of their measured conductivities. Cu, TiC and θ-TaN came within 15% of the lattice's part in published calculations that have that scattering, but W was 4 times as high. Al was about 2 to 3.5 times as high as published even without it. TiN, HfN, TaC and NbC, which were checked for their high values, were 4 to 9 times as high as published lattice parts.", "The heat capacity is 1.42 MJ/(m³ K). In displacements as large as classical thermal motion's, the cubic forces are 28% of the harmonic ones. The strongest bonds set that figure, which says little of a loosely held atom. Over all the modes, most of which carry little heat, the phonons' widths are on average 25.5% of their frequencies, and would be 6.3% without four-phonon scattering. Four-phonon collisions make 52% of the scattering of those that carry the heat.", "Half of the heat is carried by phonons below 63 cm⁻¹, and nine tenths below 84, in a spectrum that reaches 253 and whose widest gap runs from 179 to 244. Half is carried by free paths of over 2.3 nm, in modes that hold 2.6% of the heat capacity. Half is carried by phonons that are faster than 1.5 km/s, and half by those that live longer than 1.6 ps. These medians follow whichever modes still carry the heat, so more scattering can raise them.", "By frequency, 27% of the heat is carried below 50 cm⁻¹, and from there, in steps of 10 cm⁻¹, the shares are 17, 17, 20 and 15%, with 4% above 90. By branch, counted from the lowest at each wavevector, the first 6 carry 4, 4, 1, 1, 0 and 0%, and the other 42 together 89%.", "These are the 8 modes with the largest shares of the heat on this mesh of 441 wavevectors, each with its number of equivalent wavevectors, its frequency, speed and lifetime, and their joint share: branch 17 at q = (3/7, 1/7, 2/9), ×8, 56 cm⁻¹, 2.3 km/s, 2.6 ps, 1.7%; branch 17 at q = (3/7, 1/7, 1/9), ×8, 51 cm⁻¹, 2.3 km/s, 2.1 ps, 1.4%; branch 17 at q = (2/7, 2/7, 2/9), ×8, 55 cm⁻¹, 2.3 km/s, 2.0 ps, 1.3%; branch 17 at q = (1/7, 2/7, 1/3), ×8, 57 cm⁻¹, 2.2 km/s, 2.2 ps, 1.3%; branch 17 at q = (1/7, 3/7, 1/9), ×8, 55 cm⁻¹, 2.1 km/s, 2.1 ps, 1.2%; branch 17 at q = (1/7, 2/7, 2/9), ×8, 49 cm⁻¹, 2.4 km/s, 1.5 ps, 1.1%; branch 17 at q = (2/7, 1/7, 1/3), ×8, 55 cm⁻¹, 2.2 km/s, 1.8 ps, 1.1%; branch 17 at q = (3/7, 1/7, 1/3), ×8, 63 cm⁻¹, 2.0 km/s, 2.0 ps, 1.1%. The modes nearest Γ also stand for the longer waves that the mesh misses, so their shares, and those of the lowest frequencies, depend on the mesh. The four-phonon rates are sampled at random, so the lifetime and share of a mode that is scattered mostly that way can be far off.", "It would be 112% higher without four-phonon scattering, the same with one isotope of each element, and the same by relaxation times, which treat every collision as resisting the flow. The rise without four-phonon scattering is more than those collisions' share suggests, partly since it rests on modes with little other scattering, which are sampled coarsely. Tunnelling between modes gives 52% of it, or 0.16 W/(m K), which is left out of the shares of the heat above. In grains of 100 nm, whose walls scatter every phonon, it is 0.31 W/(m K), or 100% as much. Of the heat in those grains, tunnelling aside, half is carried below 63 cm⁻¹ and nine tenths below 85, and the lowest three branches carry 9%. With the bulk crystal's tunnelling, the conductivity within such a grain is 0.31 W/(m K) along a, 0.30 along b and 0.32 along c. Tunnelling isn't calculated again for the mean values without four-phonon scattering, with one isotope of each element and in grains, but is held at 0.16 W/(m K).", "By the fitted force constants, the lowest optical mode at Γ is 8 cm⁻¹, moving the atoms mostly along a, with 88% of its kinetic energy on Hg (47% on Hg3 and 22% on Hg1) and 11% on Se; and the lowest mode of the waves that double the cell, at q = (0, 1/2, 0), is 8 cm⁻¹, with 87% of its kinetic energy on Hg (66% on Hg3 and 13% on Hg1) and 13% on Se (11% on Se2). Under 40 cm⁻¹ the fit can be off by tens of cm⁻¹, and can hide a weak instability.", "At 300 K its phonons are strongly damped. Heat then also shifts their frequencies, which is left out, and can change the value by a third or more.", "Its harmonic spectrum, by frozen waves, leaves it unsettled whether any mode is imaginary.", "The remaining notes are on the crystal's structure and ground state.", "The ground state's bands, in r²SCAN+rVV10, touch or overlap only slightly, and that functional can close a real gap."]}, "run_times": {"this_property": ["Drawing of randomly displaced supercells: 2 s on 4 vCPUs (Intel Xeon).", "r²SCAN+rVV10 single point, 46 runs: from 48 s to 3.3 min (both of those: 64 atoms, 18 k-points) on 16 vCPUs, summing to 70 min.", "r²SCAN+rVV10 single point, 19 runs: from 4 s (64 atoms, 18 k-points) to 6 s (80 atoms, 20 k-points) on one H100 GPU, summing to 87 s.", "r²SCAN+rVV10 single point, 25 runs: from 85 s (48 atoms, 18 k-points) to 11 min (64 atoms, 16 k-points) on 4 vCPUs, summing to 82 min.", "phono3py and FourPhonon, phonon Boltzmann transport with three-phonon scattering and randomly sampled four-phonon processes, after a fit of force constants to given forces (16 atoms, 441 three-phonon q-points): 3.3 min on 16 vCPUs (AMD EPYC).", "Together these used 25 vCPU-hours and 87 s of an H100."]}}